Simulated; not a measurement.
{"formula": "Rb3Na2AgF9", "space_group": "C2/m", "property": "band gap", "method": {"name": "HSE06, without phonons or spin–orbit coupling", "program": "dft", "known_error": "We have no test on such magnets, and in our tests on 44 magnetic insulators of 3d metals HSE06 missed the measured gap by 0.7 eV on average."}, "notes": ["The least direct gap is taken within one spin.", "Coordinates of k are in the reciprocal axes of the conventional cell.", "The remaining notes are on the crystal's structure and ground state.", "Without a U, r²SCAN can turn an insulating oxide or halide with moments into a metal.", "r²SCAN can give a metal moments that are too large, or that the real one lacks, and can choose the wrong order."], "caution": "The crystal's structure or ground state is in some doubt; see the notes after the results.", "structure": {"cell": {"a": 10.678, "b": 6.043, "c": 7.542, "beta": 90.8}, "sites": [["Rb", "2a", 0, 0, 0], ["Rb", "4i", 0.3303, 0, 0.7073], ["Na", "4i", 0.3352, 0, 0.1681], ["Ag", "2c", 0, 0, 0.5], ["F", "2b", 0, 0.5, 0], ["F", "4e", 0.25, 0.25, 0], ["F", "4i", 0.1676, 0, 0.3599], ["F", "8j", 0.0685, 0.2305, 0.6575]], "relaxed_in": "r²SCAN", "starting_structure": "a calculated one from the Alexandria database"}, "values": {"band_gap_eV": 0.19, "gap_type": "indirect", "valence_top_at": "Γ", "conduction_bottom_at": "zone-boundary point k = (0.5, 0.5, −0.5)", "least_direct_gap_eV": 0.3, "least_direct_gap_at": "Γ", "sizes_of_the_largest_moments_within_atomic_spheres_μB": {"Ag": 0.41, "F": 0.23}}, "ground_state": {"method": "r²SCAN", "program": "dft", "energy_above_hull_meV_per_atom": 22, "band_gap_eV": 0.0, "magnetic_order": "ferromagnetic", "kind_of_order_is_decided_in_this_method": false}, "notes_on_the_results": {"notes": ["Both edges belong to the majority spin.", "The remaining notes are on the crystal's structure and ground state.", "The crystal's relaxation began in space group P-3m1 with 15 atoms in the primitive cell, and didn't keep that symmetry.", "The magnetic order is undecided, since the lowest states are too close to rank with confidence.", "The ground state's Fermi level lies about 0.1 eV below a gap of about 0.5 eV, with 1 hole between them for every 15 atoms."]}, "run_times": {"this_property": ["HSE06 single point with band energies, 3 runs (15 atoms, 75 k-points, spin-polarised): from 34 s to 2.5 min (both of those: bands at 6 k-points) on 16 vCPUs, summing to 5.0 min.", "PBEsol+U single point, 6 runs (15 atoms, 16 k-points, spin-polarised): 13 to 26 s each on 4 vCPUs (Intel Xeon), summing to 1.9 min.", "PBEsol+U search for the lowest filling of the orbitals (15 atoms, 16 k-points, spin-polarised, light settings): 96 s on 4 vCPUs (Intel Xeon).", "Together these used 94 vCPU-minutes."]}}